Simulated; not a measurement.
{"formula": "Y2GaSnGe", "space_group": "Pmmn", "property": "a calculation that gave no result", "of": {"calculation": "a search for hops in a learned potential", "settings": {"ion": "Y", "by": "vacancy"}}, "method": {"name": "a search for hops in a learned potential, for the crystal as relaxed in r²SCAN", "program": "UPET 0.3.1, and the DFT code"}, "structure": {"origin_choice": 2, "cell": {"a": 4.236, "b": 8.656, "c": 6.337}, "sites": [["Y", "4e", 0.25, 0.5325, 0.2468], ["Ga", "2a", 0.25, 0.25, 0.5523], ["Sn", "2b", 0.25, 0.75, 0.7276], ["Ge", "2a", 0.25, 0.25, 0.9445]], "relaxed_in": "r²SCAN", "starting_structure": "a calculated one from the Alexandria database"}, "ground_state": {"method": "r²SCAN", "program": "dft", "energy_above_hull_meV_per_atom": 69, "magnetic_order": "none"}, "notes_on_the_results": {"notes": ["No barrier is given for Y by vacancies, since the lowest path that was found between Y's own sites needs a hop of 3.82 Å, while Ga's lie 3.11 Å from them, so that a cycle of jumps through those, which isn't tried, may be lower. So DFT had no sound path to calculate. The search ran in the learned potential PET-MAD, in a supercell of 60 atoms that repeats every 10.7 Å, with the crystal's lattice held. The vacancy and its saddles were then relaxed again in a cell of 240 atoms (17.9 Å), whose energies are given. Energies are counted from the vacancy's lowest form. The lowest hops are one of 3.82 Å, with its saddle at 1.45 eV; one of 3.77 Å along b, at 1.76 eV; one of 3.89 Å, at 1.86 eV; one of 4.24 Å along a, at 2.60 eV. Of 5 candidate hops, 4 were followed to a saddle. The search dropped 1 of the 5 beforehand, for lying over about 5 eV halfway or for sliding to another resting place. As the potential relaxes them, without DFT, the hops that it followed to a saddle cross the crystal along a at 1.45 eV, which fails a check and may be far off. That figure doesn't count as a value. Every barrier, place, length and energy here, but the perfect crystal's, comes from structures that the learned potential relaxed and DFT didn't. Within one search, any second potential only recalculates the energies, with no atom moved, and its figures aren't given here."]}, "run_times": {"this_calculation": ["The learned potential PET-MAD, relaxations and nudged elastic bands for a vacancy's hops, then single points of the smaller cell in PET-OMat (59 atoms, at least 4 paths, minima and saddles relaxed again with 239 atoms): 3.2 min on 16 vCPUs (AMD EPYC)."]}}